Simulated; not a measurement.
{"formula": "Nb2Rh4Zn3", "space_group": "C2/m", "property": "optical response and colour of a metal", "method": {"name": "r²SCAN", "program": "dft", "known_error": "In our tests on 21 metals, its reflectance near 633 nm missed the measured one by 4 percentage points in the median, but by 19 to 28 in copper, TiN and AuAl₂, and in an earlier test by 38 in VN."}, "notes": ["The spectrum is that of independent particles, without local fields or spin–orbit coupling. The free electrons' damping isn't calculated, but taken as 0.1 eV. The transitions between bands are smeared by 0.1 eV, and their lifetimes, which would smooth peaks and dips, are left out.", "A reflectance is a flat surface's at normal incidence, and the colour is that of its mirror reflection in daylight. They and ε are means over polarisations. The film is free-standing and has that mean ε, and the sunlight is AM1.5G. The sphere is far smaller than the wavelength, and a value for a range is a mean over photon energy.", "The lowest plasmon is taken as the first energy at which ε₁ rises through zero with an ε₂ under 2, or under 5 if that zero is sharp. The strongest peak of energy loss can lie far higher. Over 8 eV ε₁ often grazes zero, so the plasmon can be many eV wide, and another zero could have counted. Its energy hasn't been tested against measurement."], "structure": {"cell": {"a": 8.266, "b": 3.946, "c": 8.19, "beta": 102.52}, "sites": [["Nb", "4i", 0.3277, 0, 0.7803], ["Rh", "4i", 0.0126, 0, 0.332], ["Rh", "4i", 0.3378, 0, 0.1094], ["Zn", "2a", 0, 0, 0], ["Zn", "4i", 0.3433, 0, 0.4435]], "relaxed_in": "r²SCAN", "starting_structure": "a calculated one from the Alexandria database"}, "values": {"unscreened_plasma_energy_of_free_electrons_eV": 3.71, "least_unscreened_plasma_energy_over_polarisations_eV": 2.65, "polarisation_of_plasmon_and_onset": "in the direction in which the crystal conducts best", "lowest_plasmon_eV": 13.97, "interband_onset_eV": null, "reflectance_percent": {"450 nm": 56, "550 nm": 56, "633 nm": 57, "650 nm": 57}, "permittivity_at_633_nm": {"ε1": 6.0, "ε2": 29}, "interband_ε2": {"0.5 eV": 43, "0.75 eV": 39, "1 eV": 33, "1.25 eV": 33, "1.5 eV": 31, "2 eV": 28, "3 eV": 23, "5 eV": 9.8}, "colour_CIELAB": {"L*": 79, "a*": 1, "b*": 0, "C*": 1}, "sunlight_absorbed_by_an_opaque_piece_percent": 42, "daylight_through_a_10_nm_film_percent": 16, "width_of_hyperbolic_range_eV": 0.0, "absorption_of_a_small_sphere_in_water_um2_per_um3": {"400 to 700 nm": 9.7, "700 to 1350 nm": 3.5}, "mean_interband_ε2_from_800_to_2500_nm": 35}, "ground_state": {"method": "r²SCAN", "program": "dft", "energy_above_hull_meV_per_atom": 55, "magnetic_order": "none"}, "notes_on_the_results": {"notes": ["The free electrons' plasma energy is 3.71 eV (4.8 at 29° from c, 3.4 along b and 2.7 at 41° from a). The plasmon is given for light polarised in the direction in which the crystal conducts best. That polarisation's ε₁ first rises through zero at 2.01 eV, but with an ε₂ of 21 that is too damped to count as a plasmon. The lowest zero that is sharp, or has little loss, is the plasmon at 13.97 eV.", "For light polarised in the direction in which the crystal conducts best, the ε₂ of the transitions between bands is already over 1 at 0.3 eV, the lowest energy that is looked at, so no onset is given. A clear window, in which it stays under 1 just above the plasmon, is looked for only where the plasmon lies under 5 eV.", "At 633 nm, by axis, ε is −0.72 + 22i at 28° from c, 6.4 + 28i at 40° from a and 12 + 35i along b. Depending on the polarisation, the reflectance runs from 56 to 59%, a contrast of 3 points.", "The absorption of a small sphere of it in water has no strong, clear peak between 0.5 and 5 eV, but rises to 51 μm² per μm³ by 5 eV. The sphere's plasmon needs ε₁ near −3.5 and a small ε₂.", "From 0.42 eV to 2.00 eV, ε₁ is negative for one polarisation and positive for another, and that is the widest of several such stretches. But to count as hyperbolic it has to be larger in size than ε₂ in both, and no such range is 0.05 eV wide. Within that stretch it comes nearest at 0.60 eV, where ε is −25 + 63i at 29° from c and 15 + 38i at 41° from a."]}, "run_times": {"this_property": ["r²SCAN single point with independent-particle optics (9 atoms, 540 k-points, 270-point k-mesh for the optics, 137 bands, k·p interpolation between the k-points): 49 s on 16 vCPUs (AMD EPYC)."]}}